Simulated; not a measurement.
{"formula": "Sr3Ir4Zn2", "space_group": "C2/m", "property": "a calculation that gave no result", "of": {"calculation": "magnetocrystalline anisotropy", "settings": {"functional": "r2SCAN", "self-consistent": false}}, "method": {"name": "magnetocrystalline anisotropy, for the crystal as relaxed in r²SCAN", "program": "dft"}, "notes": ["The remaining notes are on the crystal's structure and ground state.", "The magnetic orders were compared without spin–orbit coupling, which is strong on Ir, and can change which is lowest."], "caution": "The crystal's structure or ground state is in some doubt; see the notes after the results.", "structure": {"cell": {"a": 11.124, "b": 4.401, "c": 8.524, "beta": 103.59}, "sites": [["Sr", "2a", 0, 0, 0], ["Sr", "4i", 0.3726, 0, 0.6247], ["Ir", "4i", 0.0813, 0, 0.6289], ["Ir", "4i", 0.2399, 0, 0.9222], ["Zn", "4i", 0.3327, 0, 0.2313]], "relaxed_in": "r²SCAN", "starting_structure": "a calculated one from the Open Quantum Materials Database"}, "ground_state": {"method": "r²SCAN", "program": "dft", "energy_above_hull_meV_per_atom": 1, "magnetic_order": "ferromagnetic", "kind_of_order_is_decided_in_this_method": false}, "notes_on_the_results": {"notes": ["The anisotropy is not settled, since the spins' response to spin–orbit coupling could not be solved.", "The remaining notes are on the crystal's structure and ground state.", "The magnetic order is undecided, since the lowest states are too close to rank with confidence. DFT often gives a metal weak moments that the real one lacks, so this one's may not be real."]}, "run_times": {"this_calculation": ["r²SCAN single point with force-theorem magnetic anisotropy, stopped by an error (9 atoms, 225 k-points, spin-polarised): 46 s on 16 vCPUs (AMD EPYC)."]}}